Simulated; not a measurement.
{"formula": "Cs2AgBiBr6", "space_group": "Fm-3m", "property": "relaxed structure and ground state", "method": {"name": "optB86b-vdW", "program": "VASP 6.6.1", "in_general": "The crystal is relaxed with density functional theory in VASP, a plane-wave PAW code, using optB86b-vdW, a nonlocal van der Waals functional, with spin. DFT starts from a learned potential's guess (PET-MAD or PET-OMat) where that lies near the starting structure, and from the starting structure too where the guess goes far. A few collinear magnetic orders are tried wherever a moment survives, and the relaxation keeps the starting symmetry unless such an order lowers it. All this is at 0 K, for perfectly ordered crystals, without zero-point energy, spin–orbit coupling or a Hubbard U. VASP gives the energies, forces and stresses, and our own optimiser moves the atoms and the cell, with the stress corrected for the finite cutoff.", "caveats": ["Spin–orbit coupling, which is left out, may narrow or close this gap. In our tests on 266 insulators with bismuth, pooled over methods from PBE and r²SCAN to hybrids and G₀W₀, it took 0.45 eV off the gap in the median, and up to 1.7."]}, "structure": {"cell": {"a": 11.269}, "sites": [["Cs", "8c", 0.25, 0.25, 0.25], ["Ag", "4a", 0, 0, 0], ["Bi", "4b", 0.5, 0.5, 0.5], ["Br", "24e", 0.2467, 0, 0]], "relaxed_in": "optB86b-vdW", "starting_structure": "a calculated one from the Materials Project", "before_relaxation": {"space_group": "Fm-3m", "cell": {"a": 11.488}, "sites": [["Cs", "8c", 0.25, 0.25, 0.25], ["Ag", "4a", 0, 0, 0], ["Bi", "4b", 0.5, 0.5, 0.5], ["Br", "24e", 0.2492, 0, 0]]}}, "values": {"volume_Å3_per_atom": 35.77, "density_g_per_cm3": 4.93, "formation_energy_eV_per_atom": -1.164, "band_gap_eV": 1.2, "least_direct_gap_eV": 2.27, "magnetic_order": "none"}, "notes_on_the_results": {"notes": ["Relaxed Cs₂AgBiBr₆: space group Fm-3m, 10 atoms in the primitive cell, 35.77 Å³ per atom, 4.93 g/cm³", "Neighbours: Cs has 12 Br at 3.98 Å [CsBr₁₂ cuboctahedron]. Ag has 6 Br at 2.78 Å [AgBr₆ octahedron]. Bi has 6 Br at 2.85 Å [BiBr₆ octahedron]. Br has 1 Ag at 2.78 Å, 1 Bi at 2.85 Å (Ag–Br–Bi 180°) and 4 Cs at 3.98 Å.", "Formation energy: −1.164 eV per atom, from bcc Cs (space group Im-3m), fcc Ag (space group Fm-3m), rhombohedral Bi (space group R-3m) and solid Br₂ (space group Cmce).", "Magnetism: no moments survive from a start with parallel spins.", "Band gap (optB86b-vdW): 1.20 eV, indirect, from X to L. The least direct gap is 2.27 eV, at a point near k = (0.7, 0.5, 0.3). Spin–orbit coupling, which is left out, may narrow or close this gap. In our tests on 266 insulators with bismuth, pooled over methods from PBE and r²SCAN to hybrids and G₀W₀, it took 0.45 eV off the gap in the median, and up to 1.7. Here k is in the reciprocal axes of the conventional cell."]}, "run_times": {"this_calculation": ["VASP, optB86b-vdW single point (10 atoms, 16 k-points, spin-polarised, light settings): 42 s on 16 vCPUs (AMD EPYC).", "The learned potential PET-OMat, finite-difference Hessian to precondition DFT's relaxation, 2 runs (10 atoms): 10 to 12 s each on 4 vCPUs (AMD EPYC).", "VASP, optB86b-vdW relaxation, 2 runs (10 atoms): 2.1 min (16 k-points, 4 steps) and 2.3 min (4×4×4 k-mesh, 3 steps) on 16 vCPUs (AMD EPYC).", "VASP, optB86b-vdW single point with band energies (10 atoms, 3×3×3 k-mesh, bands at 82 k-points): 2.7 min on 16 vCPUs (AMD EPYC).", "Together these used 2.1 vCPU-hours."]}}